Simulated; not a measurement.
{"formula": "Ba3Dy4O9", "space_group": "R32", "property": "point defect", "of": {"defect": "O vacancy", "site": ["O", "9d", 0.5647, 0, 0]}, "method": {"name": "r²SCAN supercell at one k-point, searched from several starting structures in PBEsol, corrected for its size, and set against HSE06's band edges", "program": "VASP 6.6.1, with our DFT code for the band edges and the permittivity, and pydefect 0.10.1 for the correction", "known_error": "Seven anion vacancies' levels were 0.6 eV from measured ones on average; formation energies were 0.5 eV off for Schottky and Frenkel pairs, nearly all in halides, and a like calculation of neutral oxygen vacancies was 0.8 eV off."}, "notes": ["Charges from +2 to 0 were calculated, in a supercell of 64 atoms whose images lie 11.0 Å apart. There, at one mean-value k-point, away from Γ, VASP relaxed eight defect structures with PBEsol, and then, with r²SCAN, the best at each charge that the defect held. A relaxation stops, often at its first step in the second functional, once it is predicted to gain under 4 meV more in the first or 8 meV in the second, and that gain is counted. One that runs out of steps may have up to 50 meV left. The size correction (after Kumagai and Oba) uses a static permittivity taken as 20 to 90 by axis. In our DFT code's perturbation theory with r²SCAN a polar vibration is too near zero in frequency to fix the permittivity, and that vibration is taken as real and very soft.", "Aligned by the mean electrostatic potential, HSE06's valence-band top lies 0.73 eV below r²SCAN's, and its conduction-band bottom 0.20 eV above r²SCAN's, whose gap is 3.78 eV with the supercell's settings. The 4f electrons of Dy are held in the core, so any band edge, level or trapping that they would bring is left out. Unless it is said below, a deep level stays put while those edges move, so its depth changes by that edge's shift.", "The remaining notes are on the crystal's structure and ground state.", "A measured crystal that otherwise matches it is reported with a distortion to a lower symmetry, which the calculated one lacks.", "Dy is calculated as trivalent, with its 4f electrons held in the core, so their moment and levels are left out. Its PAW file is pslibrary's, regenerated with an added f projector that was set by agreement with VASP.", "The gap in r²SCAN is usually too narrow, but the 4f levels that are left out, above all Pr's and Tb's, can really lie inside a wide gap, and make the real one narrower still."], "caution": "Some of these results are doubtful; see the notes after them.", "structure": {"cell": {"a": 6.094, "c": 25.412}, "sites": [["Ba", "3a", 0, 0, 0], ["Ba", "6c", 0, 0, 0.4171], ["Dy", "6c", 0, 0, 0.1565], ["Dy", "6c", 0, 0, 0.2819], ["O", "9d", 0.5647, 0, 0], ["O", "18f", 0.0138, 0.4445, 0.4439]], "relaxed_in": "r²SCAN", "starting_structure": "a measured one from the Crystallography Open Database"}, "values": {"host_band_gap_eV": 4.71, "stable_charges": [2, 1, 0], "further_charges_may_be_stable": true, "transition_levels": [{"charges": "+2/+1", "above_valence_band_eV": 3.03, "below_conduction_band_eV": 1.68}, {"charges": "+1/0", "above_valence_band_eV": 3.93, "below_conduction_band_eV": 0.78}], "formation_energy_with_fermi_level_at_valence_band_top_eV": {"+2": -5.8, "+1": -2.77, "0": 1.16}, "formation_energy_with_fermi_level_in_mid_gap_eV": -1.09, "growth_for_these_energies": {"favours_the_defect": "most", "chemical_potentials_from_elements_at_0_K_eV": {"O": -5.46}, "in_equilibrium_with": ["the phases into which the crystal would decompose, in its place", "solid BaO from the Materials Project", "solid Ba₂O from our own calculations"]}, "opposite_growth": {"chemical_potentials_from_elements_at_0_K_eV": {"O": -1.1}, "in_equilibrium_with": ["the phases into which the crystal would decompose, in its place", "O₂ gas at 1000 K and 1 bar"], "adds_to_formation_energy_eV": 4.36}, "unpaired_electrons": {"+2": 0, "+1": 1, "0": 0}, "capture_of_a_carrier": {"charge_before": 1, "captures": "hole", "zero_phonon_line_eV": 3.03, "relaxation_energy_eV": 0.98, "mean_phonon_energy_meV": 37, "huang_rhys_factor": null, "classical_barrier_to_nonradiative_capture_eV": 1.07, "emission_peak_if_radiative_eV": 2.05, "emission_width_at_300_K_eV": 0.57}}, "ground_state": {"method": "r²SCAN", "program": "our DFT code", "energy_above_hull_meV_per_atom": 21, "magnetic_order_without_4f_moments": "none"}, "notes_on_the_results": {"notes": ["The perfect crystal gains by a distortion that a defect or a carrier set off in another calculation, so it is probably unstable at 0 K, and these numbers are for the undistorted form.", "At a charge of +2, its 2 nearest Dy (at first 2.23 Å away) move about 0.15 Å outwards, and its nearest Ba (at first 2.65 Å away) moves about 0.15 Å outwards. At a charge of +1, with one unpaired electron and 58% of the atoms' spin on two Dy and one Ba, its 2 nearest Dy (at first 2.23 Å away) move about 0.1 Å outwards, and its nearest Ba (at first 2.65 Å away) moves about 0.05 Å outwards. At a charge of 0, its 2 nearest Dy (at first 2.23 Å away) move about 0.05 Å outwards, and its nearest Ba (at first 2.65 Å away) moves about 0.05 Å outwards.", "These energies put the crystal 21 meV per atom above its competing phases of other formulas, which is within the functional's error, so it is taken as level with them, which narrows the chemical potentials' range or fixes them.", "At a charge of +1 the defect can capture a hole from the valence-band top, which frees 3.03 eV. The atoms then move, by 8.3 amu^½ Å in mass-weighted distance, and give 0.98 eV to phonons, so the emission peaks at 2.05 eV. Of that relaxation, 0.38 eV is the correction for the cell's size, mostly for the ions' polarisation beyond it. The motion and its forces are only those within the cell. By the forces that set off that motion, the phonons' mean energy is 37 meV, and so the Huang–Rhys factor is 27. That makes the band 0.45 eV wide at half its height in the cold, and 0.57 eV at 300 K. The two states' parabolas cross 1.1 eV up, which is the classical barrier to capture without light. Any error in HSE06's gap passes into these energies. Stiff modes rule the phonons' mean energy, and far softer ones the atoms' motion, so that Huang–Rhys factor can't be trusted. In our tests in GaN, this method's emission peaks were 0.15 to 0.9 eV too low.", "It didn't settle on every site, so a lower one may have been missed. No run was made at a negative charge, since the search stops where PBEsol shows no level of the defect's own for more electrons, so such a state isn't ruled out.", "O₂ is taken as no richer than at 1000 K and 1 bar, and all else is at 0 K. With the Fermi level less than 2.90 eV above the valence-band top its energy is below zero, so it would form until it had pushed the Fermi level back.", "HSE06 often makes so wide a gap too narrow, by a few tenths of an eV or, in the widest, by over 2 eV, so levels may lie further from one edge or both than is given, and one just inside the true gap may be missed. The edges' error also passes into the formation energies of charged states, and of those with a shallow or localised carrier.", "The remaining notes are on the crystal's structure and ground state.", "The crystal's relaxation began in space group R3 with 16 atoms in the primitive cell, and ended within 0.03 Å of the higher symmetry of space group R32."]}, "run_times": {"this_property": ["Our DFT code, r²SCAN single point (16 atoms, 32 k-points): 12 s on 4 vCPUs (AMD EPYC).", "Our DFT code, r²SCAN single point (16 atoms, 196 k-points): 11 s on 16 vCPUs (AMD EPYC).", "Our DFT code, HSE06 single point with band energies (16 atoms, 25 k-points, bands at 5 k-points): 2.2 min on 16 vCPUs (AMD EPYC).", "Our DFT code, r²SCAN single point with band energies (16 atoms, 81 k-points, bands at 4 k-points): 20 s on 4 vCPUs (AMD EPYC).", "Our DFT code, r²SCAN DFPT Γ-point phonons, permittivity and Born charges with their ground state (16 atoms, 32 k-points, 144-point k-mesh for the field's response in a reduced basis): 8.0 min on 16 vCPUs (AMD EPYC).", "pydefect, finite-size charge corrections, 10 runs: 2 to 3 s each on 4 vCPUs (AMD EPYC), summing to 23 s.", "Its runs, timed or not, include those on the perfect crystal, and any on an element, but not those behind its hull of competing phases."]}}